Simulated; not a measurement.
{"formula": "C10H8N2Se", "space_group": "P-1", "property": "band gap", "method": {"name": "HSE06, without phonons or spin–orbit coupling, but for the values that name the coupling", "program": "dft", "known_error": ""}, "notes": ["HSE06's band edges were sought on its k-mesh, at points where the ground state's bands lie at or near their edges, and where its own levels pointed to a narrower gap. So a place that symmetry doesn't fix is usually taken from those bands, and is only rough.", "Coordinates of k are in the reciprocal axes of the conventional cell."], "structure": {"cell": {"a": 5.673, "b": 8.11, "c": 10.404, "alpha": 105.91, "beta": 105.82, "gamma": 98.24}, "sites": [["C", "2i", 0.0094, 0.4107, 0.2378], ["C", "2i", 0.052, 0.7486, 0.5705], ["C", "2i", 0.1174, 0.9143, 0.2034], ["C", "2i", 0.1862, 0.8568, 0.0835], ["C", "2i", 0.2061, 0.42, 0.3556], ["C", "2i", 0.2292, 0.6868, 0.7834], ["C", "2i", 0.2616, 0.7666, 0.6851], ["C", "2i", 0.3912, 0.7793, 0.093], ["C", "2i", 0.4349, 0.8281, 0.3367], ["C", "2i", 0.4815, 0.2355, 0.7771], ["H", "2i", 0.0417, 0.0242, 0.8014], ["H", "2i", 0.0433, 0.4779, 0.1654], ["H", "2i", 0.0721, 0.8126, 0.4935], ["H", "2i", 0.0814, 0.8729, 0.9858], ["H", "2i", 0.3207, 0.2947, 0.7627], ["H", "2i", 0.395, 0.4955, 0.3762], ["H", "2i", 0.4442, 0.8423, 0.6969], ["H", "2i", 0.4664, 0.1817, 0.5614], ["N", "2i", 0.1786, 0.342, 0.4502], ["N", "2i", 0.237, 0.9014, 0.3287], ["Se", "2i", 0.4834, 0.2951, 0.0606]], "relaxed_in": "r²SCAN+rVV10", "starting_structure": "a measured one from the Crystallography Open Database"}, "values": {"band_gap_eV": 3.79, "gap_type": "indirect", "valence_top_at": "zone-boundary point k = (−0.5, 0.5, 0.5)", "conduction_bottom_at": "zone-boundary point k = (0, 0.5, 0)", "least_direct_gap_eV": 4.0, "least_direct_gap_at": "near k = (−0.15, 0.51, 0.06)", "band_gap_with_spin_orbit_eV": 3.79}, "ground_state": {"method": "r²SCAN+rVV10", "program": "dft", "energy_above_hull_meV_per_atom": 255, "band_gap_eV": 3.03, "magnetic_order": "none"}, "notes_on_the_results": {"notes": ["Spin–orbit coupling doesn't change the gap in r²SCAN on this structure, and so is taken not to change HSE06's."]}, "run_times": {"this_property": ["HSE06 single point with band energies (42 atoms, 18 k-points, bands at 7 k-points): 32 s on 16 vCPUs (AMD EPYC).", "r²SCAN single point, 2 runs (42 atoms): 7 s (24 k-points) and 15 s (96 k-points) on 16 vCPUs.", "r²SCAN single point with band energies, 3 runs (42 atoms, 24 k-points): from 10 s (bands at 45 k-points) to 16 s (bands at 61 k-points) on 16 vCPUs, summing to 40 s.", "r²SCAN+SOC single point with band energies (42 atoms, 24 k-points, with a search for the band edges over many further k-points): 20 s on 16 vCPUs (AMD EPYC).", "Together these used 30 vCPU-minutes.", "Of these, the runs added for a study of the band edges with spin–orbit coupling (methods run: r²SCAN, r²SCAN+SOC) used 22 vCPU-minutes.", "A calculation may also rest on runs that weren't added for it."]}}